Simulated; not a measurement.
{"title": "Selective deposition: HfCl₄ [hafnium tetrachloride] on a layer of the inhibitor hexyne [3-hexyne] on bare TiN(100)", "layer": {"each_molecule_binds_by": "hexyne → C₆H₉* + ½ H₂", "molecules_in_the_full_cell": 5, "molecules_per_nm2": 2.8, "note": "The layer is taken as given here, whether or not it would form and last at a process's temperature."}, "notation": "A star marks what is bound to the surface, and an inhibitor's group is written as its formula in square brackets.", "series": [{"series": "Selective deposition: HfCl₄ [hafnium tetrachloride] on a layer of hexyne [3-hexyne] on each surface", "what_changes": "the surface"}, {"series": "Selective deposition: each precursor on a layer of hexyne [3-hexyne] on bare TiN(100)", "what_changes": "the precursor"}, {"series": "Selective deposition: HfCl₄ [hafnium tetrachloride] on a layer of each inhibitor on bare TiN(100)", "what_changes": "the inhibitor"}], "method": {"slab": "The slab was cut from the bulk crystal, with 4 atomic layers. The lowest 2 are held at the bulk's places. Its pattern was then repeated in a wider cell. Learned potentials proposed the layer's packing. For this record DFT relaxed all but the 80 held atoms of the slab's 235 (Ti₈₀C₃₀H₄₅N₈₀), in a periodic cell of 13.36 by 13.36 Å at 90° (1.78 nm²) that is 27.5 Å high. Those atoms and that height are the full layer's.", "dft": "Plane-wave PAW DFT, with a cutoff of 510 eV (around which the plane waves fade out), a 2×2 mesh of k-points shifted from Γ by 0.5 and 0.5 of a step, Gaussian smearing of 0.2 eV and a dipole correction. Each gas is one molecule in a box, at the same cutoff. Structures were converged on r²SCAN+rVV10's own forces, to 0.05 eV/Å, or at worst 0.1, unless a doubt says otherwise, by our optimiser, in which a learned potential only chooses the next point. Each energy is then a single point with a search for lower electronic states, magnetic ones included. The values in optB88-vdW and rev-vdW-DF2 are such single points on r²SCAN+rVV10's structures, and not those methods' own minima or saddles.", "search": "The structures were proposed by the potential PET-MAD (PET-MAD-S 1.6, learned from r²SCAN without spin), with D3(BJ) added. For binding, the whole precursor was dropped on the layer from up to 24 starts, and the lowest were briefly annealed with the layer. A reaction's own start counts as bound too, unless the potential's way in to it has a hump that would hinder it. A lower start behind such a hump is noted, or listed as a reaction if it binds by over 1.8 eV. Each search's energies count from the lowest, in DFT, of a few forms of the layer alone, among them any lower one that it had itself made. These reactions were searched, unless a note says otherwise: the sort that is fastest on the clean face and up to two others, at the roomiest places that the layer leaves, and the likeliest of a few sorts of attack on the inhibitor. For each, the precursor was lowered into the layer from up to 24 starts, held with its bonds half made, and annealed. The lowest structures were climbed to saddles, or scanned along those bonds. Where the top was low, the precursor was also drawn back out by stages, to look for a higher point on its way in. DFT then converged the best path's top and its products, but didn't follow the path between them. A saddle has a negative curvature in DFT along the reacting bonds, and may have soft unstable motions besides. Where none was reached, the top is a structure that springs held, without the springs' energy, which can lie above or below the true saddle. Where the way in has a top too, the values are for the one whose free energy at 500 K is estimated to be higher, and each rate takes whichever is higher by its own method and temperature. A second learned potential also annealed some of the best structures, and its structure is used where DFT found that clearly lower. A lower pose or path, or another reaction altogether, may exist.", "states": "All of these are r²SCAN+rVV10's, unless a key names another method. An atom's number is its place in the cell, and a bonded neighbour is any atom within about 1.3 times the sum of the covalent radii, which at a saddle can be a mere contact. Energies count from the surface before the step, with any arriving gas far away. Atoms' moments are Hirshfeld's. The dipole is the whole cell's, and is positive where its positive end is on top. The room above a site is the mean distance to the inhibitors' nearest heavy atom from points 1.5, 3 and 4.5 Å above it, each counted up to 6 Å. Positions are those of the precursor and the atoms that hold it, with the vacuum along +z.", "rates": "Rates are by transition-state theory, from each named method's energies on r²SCAN+rVV10's structures, with a value for each temperature. The spread is the range of the methods' logarithms. rev-vdW-DF2 and optB88-vdW are close kin, so their agreement shows little. Gases are ideal, with their translation, rigid rotation, symmetry number and spin. Vibrations from the clean face are r²SCAN+rVV10's harmonic ones for the same sort of state without the inhibitor, so they leave out any entropy that crowding takes. Estimated vibrations come from a rule of ours, which turns a gas's rigid motions into soft vibrations and is fitted to calculated ones, so their prefactors are only typical ones. On 919 calculated states, most of them outside that fit, it misses the free energy's thermal part by 12% on average (about 13-fold in a rate at 280 °C), and by far more with bulky ligands, so it's shifted to match a like calculated state where there is one. Every site is taken to cover 0.2 nm², to match the calculated one, to ignore its neighbours and to trap each molecule that strikes it while it's empty. Desorption follows from that by detailed balance. “At once” marks a constant over kT/h, about 10¹³ s⁻¹, where this theory fails and no spread is given. A reaction's rate is how fast an unreacted site is converted for good, if that were its only reaction. A product can fall back until its by-product leaves, or until a further step uses it up, which is assumed to take a second. Only the time that a site spends unreacted is counted, so a rate can exceed that step's. The rate includes the wait for a molecule, so it can't exceed the collisions, and methods that all reach that limit may still differ on the barrier. Tunnelling, other conformers and a weakly bound molecule's free gliding are left out, so the spread isn't the whole error. These are single steps on an ideal face, and not rates of growth."}, "known_errors": ["This method's transition states missed our check against measurements: r²SCAN+rVV10 put 18 of 19, mostly of small molecules on silicon and metals, lower against the gas than experiments do, and was off by 0.38 eV on average (76% of their mean size, or 3.7 decades in a rate at 250 °C), and rev-vdW-DF2 by 0.30 eV (59%). A second check judged r²SCAN+rVV10's mean errors by pass marks that we fixed beforehand. Its measurements are mostly of small molecules, and its desorptions mostly of weakly bound ones, near 200 K. The 55 free-energy barriers to desorption from metals were 22% off, mostly too high, which passes, but is no better than guessing one value for all (rev-vdW-DF2 was 30% off, mostly too low, and misses). Without Au and Ag r²SCAN+rVV10's error is 32%, which would miss. The 31 on bare oxides and graphite were 18% off, which passes (rev-vdW-DF2 was 29% off, and misses). The 20 prefactors of desorption were 1.5 decades off, mostly too high, which only just passes, but is no better than guessing one value for all. The 16 free-energy barriers to a first reaction on metals were 26% off, mostly too low, which misses (rev-vdW-DF2 was 26% off, mostly too low, and misses). The 14 free-energy barriers to a layer's decomposition on metals were 51% off, mostly too high, which misses, and is no better than guessing one value for all (rev-vdW-DF2 was 50% off, and misses). The worst was four times too high, in a perfect layer that left its fragments no free site, and 3 more layers gave no value. The 10 chances that a precursor reacts at a collision were 4.2 decades off, too high in 8, which misses, and is no better than guessing one value for all (rev-vdW-DF2 was 4.0 decades off, too high in 8, and misses). About half of those references are our estimates from the dose that saturates a face, whereas the calculation is for its best site. The 12 chances that H₂ or CH₄ reacts at a collision with a metal were 1.6 decades off, too high in 12, which passes (rev-vdW-DF2 was 1.0 decades off, too high in 10, and passes). The 43 full layers' densities were 27% off, which misses. On metals the outcome was right for 42 of 43 molecules that react on heating, and 18 of 27 that leave whole, which misses. Another 5 of its slowest cases hadn't ended. No rate was checked for a precursor of Mo, Ru or Hf, on a native oxide, or for any precursor on a layer.", "The layer is one packing in a small periodic cell, on an ideal slab, and a missing molecule repeats in every cell. A real layer has a range of gaps, and boundaries and dirt, and can spread aside to make room. A co-reactant can also change it, as by hydrolysing a silane's remaining ligands. So these numbers don't say whether a real film grows. No barrier in a layer has been checked against a measurement.", "Forty cases on layers were searched again, from another seed and with twice the effort. In r²SCAN+rVV10, 76 bound states moved by 0.06 eV on average (5% of the binding), and three were lower by 0.2 to 0.9 eV. 126 reactions' tops moved by 0.15 eV (13% of their mean distance from the gas's level): 12 were lower by 0.2 to 1.3 eV, and 14 higher by 0.2 to 1.0. So the fastest rate at 250 °C moved over a hundredfold on 17 of 75 faces. Both searches share their potentials and their rules for sites, and can miss the same path.", "Outside the rates, energies are electronic ones, extrapolated to no smearing, with no zero-point, thermal or entropy terms and no spin–orbit coupling. They hold for this slab and coverage, and the slab's size wasn't varied for this case.", "These are calculated steps on ideal slabs, and no forecast of whether or where a film grows, even where the methods agree. A rule that we built on such steps called 22 of 50 published cases of selective deposition rightly (44%), where always saying “no selectivity” gets 25."], "on_the_full_layer": {"the_layer_alone": {"room_above_the_roomiest_site_Å": 3.0, "work_function_eV": 3.19, "dipole_e_Å": -0.67}, "binding": {"doubts": ["Some of these results are doubtful; see the notes after them."], "value": {"quantity": "adsorption energy of the whole precursor, which is negative where it binds", "eV": {"r²SCAN+rVV10": -0.45, "optB88-vdW": -0.55, "rev-vdW-DF2": -0.35}, "agreement": "The slab's 3 methods with dispersion agree on the sign, and span 0.20 eV, or 44% of r²SCAN+rVV10's value."}, "held_by": "no bond or hydrogen bond, going by distances", "shortest_distances_Å": {"its Hf to an inhibitor's H": 2.48}, "height_of_its_Hf_above_the_undisturbed_layer's_highest_heavy_atom_Å": 1.6, "bader_charge_of_the_bound_molecule_e": -0.02, "notes": ["optB88-vdW's values are less sure, since the program warned of the bound precursor (density in vacuum).", "rev-vdW-DF2's values are less sure, since the program warned of the bound precursor (density in vacuum)."], "notes_on_the_results": {"doubts": ["The program warned of the electronic state or energy of the bound precursor (density in vacuum)."]}}, "reactions": [{"sort": "scission of its Hf–Cl bond", "equation": "HfCl₄ → HfCl₃* + Cl*", "outcome": "Its products didn't keep their bonds as DFT relaxed them."}], "not_searched": ["No attack on the inhibitor was searched, since none of the usual sorts suits it and this precursor."], "rates": {"celsius": [150, 250, 350], "gas_pressure_Pa": 10, "log10_collisions_with_a_site_per_second": [4.2, 4.1, 4.1], "the_whole_molecule": {"vibrations": "estimated", "entropy_of_adsorption_J_per_mol_K_at_250_C_and_1_bar": -164, "desorption": {"log10_rate_constant_per_second": {"r²SCAN+rVV10": [12.5, "at once", "at once"], "rev-vdW-DF2": ["at once", "at once", "at once"], "optB88-vdW": [11.3, 12.3, 13.0]}}, "log10_share_of_sites_taken_if_it_did_not_react": {"r²SCAN+rVV10": [-8.3, -9.1, -9.7], "rev-vdW-DF2": [-9.5, -10.1, -10.5], "optB88-vdW": [-7.1, -8.2, -8.9], "spread": [2.4, 1.9, 1.6]}}}, "notes_on_the_results": {"doubts": ["No reaction with lasting products was found, which doesn't show that there is none."]}}, "on_the_layer_with_one_molecule_missing": {"doubts": ["Some of these results are doubtful; see the notes after them."], "the_layer_alone": {"room_above_the_roomiest_site_Å": 3.6, "work_function_eV": 3.14, "dipole_e_Å": -0.61}, "binding": {"value": {"quantity": "adsorption energy of the whole precursor, which is negative where it binds", "eV": {"r²SCAN+rVV10": -2.06, "optB88-vdW": -1.84, "rev-vdW-DF2": -1.63}, "agreement": "The slab's 3 methods with dispersion agree on the sign, and span 0.43 eV, or 21% of r²SCAN+rVV10's value."}, "held_by": "bonding of its Hf to the face's N and bonding of its Cl to the face's Ti", "shortest_distances_Å": {"its Cl to the face's Ti": 2.51, "its Hf to the face's N": 2.18}, "height_of_its_Hf_above_the_undisturbed_layer's_highest_heavy_atom_Å": -2.3, "bader_charge_of_the_bound_molecule_e": -0.51, "notes": ["rev-vdW-DF2's values are less sure, since the program warned of the layer alone (density in vacuum)."]}, "reactions": [{"sort": "scission of its Hf–Cl bond", "equation": "HfCl₄ → HfCl₃* + Cl*", "outcome": "DFT converged a saddle, which in the learned potential leads from the whole precursor to the products. On the way in between the inhibitors, the potential found no hump that lay above both its own top of the reaction and a level 1.1 eV under the gas.", "doubts": ["Some of these results are doubtful; see the notes after them."], "values": [{"quantity": "energy of the saddle, from the layer and the gas apart", "eV": {"r²SCAN+rVV10": -1.16, "optB88-vdW": -0.98, "rev-vdW-DF2": -0.75}, "agreement": "The slab's 3 methods with dispersion agree on the sign, and span 0.41 eV, or 35% of r²SCAN+rVV10's value."}, {"quantity": "barrier, from the bound precursor to the saddle", "eV": {"r²SCAN+rVV10": 0.9, "optB88-vdW": 0.86, "rev-vdW-DF2": 0.88}, "agreement": "The slab's 3 methods with dispersion span 0.04 eV, or 4% of r²SCAN+rVV10's value."}, {"quantity": "that top less the same reaction's on the clean face, each from its own reactants apart, in its own cell and at its own best site, which needn't be the same one", "eV": {"r²SCAN+rVV10": 0.89, "optB88-vdW": 0.86, "rev-vdW-DF2": 0.91}, "agreement": "The slab's 3 methods with dispersion agree on the sign, and span 0.05 eV, or 6% of r²SCAN+rVV10's value."}, {"quantity": "reaction energy with all the products on the surface, from the layer and the gas apart", "eV": {"r²SCAN+rVV10": -1.25, "optB88-vdW": -1.0, "rev-vdW-DF2": -0.8}, "agreement": "The slab's 3 methods with dispersion agree on the sign, and span 0.45 eV, or 36% of r²SCAN+rVV10's value."}], "notes": ["optB88-vdW's values are less sure, since the program warned of the reaction's top and the products on the surface (density in vacuum).", "rev-vdW-DF2's values are less sure, since the program warned of the reaction's top, the products on the surface and the layer alone (density in vacuum)."], "states": [{"state": "the reaction's top", "energy_eV": -1.16, "lengths_Å": {"Hf221–Cl223": 3.89, "Hf221–Ti124": 3.24, "Cl223–Ti124": 3.05}, "height_of_its_Hf_above_the_undisturbed_layer's_highest_heavy_atom_Å": -2.4, "bonded_neighbours_Å": {"Ti124": "N104 2.04, N159 2.05, N156 2.12, N160 2.15, N157 2.22", "Hf221": "N157 2.13, Cl224 2.35, Cl222 2.35, Cl225 2.39", "Cl223": "Ti123 2.52"}, "bader_charges_e": {"Ti124": 1.79, "Hf221": 2.02, "Cl223": -0.71}, "moments_muB": {"cell": 0.29, "Ti124": -0.01, "Hf221": 0.16, "Cl223": 0.0}, "work_function_eV": 3.8, "dipole_e_Å": -1.28}, {"state": "the products on the surface", "energy_eV": -1.25, "lengths_Å": {"Hf221–Cl223": 4.65, "Hf221–Ti124": 3.33, "Cl223–Ti124": 3.68}, "height_of_its_Hf_above_the_undisturbed_layer's_highest_heavy_atom_Å": -2.4, "bonded_neighbours_Å": {"Ti124": "N104 1.99, N159 2.04, N160 2.12, N156 2.13, N157 2.21", "Hf221": "N157 2.14, Cl222 2.35, Cl224 2.36, Cl225 2.38", "Cl223": "Ti123 2.38"}, "bader_charges_e": {"Ti124": 1.8, "Hf221": 1.99, "Cl223": -0.69}, "moments_muB": {"cell": 0.44, "Ti124": 0.0, "Hf221": 0.23, "Cl223": 0.0}, "work_function_eV": 3.8, "dipole_e_Å": -1.29}], "positions_Å": {"the reaction's top": "N104 1.35 10.70 10.27; Ti121 -0.06 13.37 12.34; Ti122 2.70 14.76 12.31; Ti123 -1.32 9.36 12.37; Ti124 1.29 10.60 12.30; N156 -0.69 11.38 12.24; N157 2.00 12.69 12.49; N159 0.70 8.64 12.26; N160 3.34 9.99 12.38; Hf221 2.14 12.69 14.62; Cl222 2.63 11.51 16.59; Cl223 -0.43 9.78 14.68; Cl224 -0.16 13.08 14.86; Cl225 2.81 14.97 14.90"}, "notes_on_the_results": {"doubts": ["The program warned of the electronic state or energy of the reaction's top (density in vacuum).", "The program warned of the electronic state or energy of the products on the surface (density in vacuum)."]}}], "not_searched": ["No attack on the inhibitor was searched, since none of the usual sorts suits it and this precursor."], "rates": {"celsius": [150, 250, 350], "gas_pressure_Pa": 10, "log10_collisions_with_a_site_per_second": [4.2, 4.1, 4.1], "the_whole_molecule": {"vibrations": "estimated", "entropy_of_adsorption_J_per_mol_K_at_250_C_and_1_bar": -193, "desorption": {"log10_prefactor_per_second_at_250_C": 18.0, "arrhenius_activation_energy_eV_at_250_C": {"r²SCAN+rVV10": 1.99, "rev-vdW-DF2": 1.56, "optB88-vdW": 1.77}, "log10_rate_constant_per_second": {"r²SCAN+rVV10": [-5.8, -1.2, 1.9], "rev-vdW-DF2": [-0.6, 2.9, 5.3], "optB88-vdW": [-3.1, 0.9, 3.6], "spread": [5.2, 4.1, 3.4]}}, "log10_share_of_sites_taken_if_it_did_not_react": {"r²SCAN+rVV10": [0.0, 0.0, 0.0], "rev-vdW-DF2": [0.0, 0.0, -1.3], "optB88-vdW": [0.0, 0.0, -0.1], "spread": [0.0, 0.0, 1.3]}}, "reactions": [{"equation": "HfCl₄ → HfCl₃* + Cl*", "note": "By r²SCAN+rVV10 at 150 °C its product mostly falls back, so its rate rests on the assumed further step, and would be higher if that is quicker.", "vibrations": "from the clean face and estimated", "over_its_transition_state_from_the_bound_molecule": {"log10_prefactor_per_second_at_250_C": 13.1, "arrhenius_activation_energy_eV_at_250_C": {"r²SCAN+rVV10": 0.95, "rev-vdW-DF2": 0.92, "optB88-vdW": 0.91}, "log10_rate_constant_per_second": {"r²SCAN+rVV10": [1.9, 4.0, 5.5], "rev-vdW-DF2": [2.2, 4.2, 5.7], "optB88-vdW": [2.3, 4.4, 5.8], "spread": [0.4, 0.4, 0.3]}}, "log10_reverse_rate_constant_per_second": {"r²SCAN+rVV10": [11.0, 11.2, 11.3], "rev-vdW-DF2": [11.5, 11.6, 11.7], "optB88-vdW": [11.7, 11.8, 11.8], "spread": [0.7, 0.6, 0.5]}, "log10_rate_of_first_reaching_its_product_per_site_per_second": {"r²SCAN+rVV10": [1.8, 3.7, 4.1], "rev-vdW-DF2": [2.2, 3.9, 3.9], "optB88-vdW": [2.3, 3.9, 4.1], "spread": [0.5, 0.2, 0.2]}, "log10_rate_per_site_per_second": {"r²SCAN+rVV10": [-9.1, -7.2, -5.8], "rev-vdW-DF2": [-9.4, -7.4, -7.3], "optB88-vdW": [-9.4, -7.4, -6.2], "spread": [0.3, 0.2, 1.5]}}]}, "notes_on_the_results": {"doubts": ["The program warned of the electronic state or energy of the layer alone (density in vacuum)."]}}, "run_times": ["annealing of the layer with the learned potential PET-MAD and D3(BJ), 2 runs (220 to 235 atoms): 536 to 1,223 s each on 16 vCPUs (AMD EPYC, Intel Xeon).", "search for the precursor's poses on the layer with the learned potential PET-MAD and D3(BJ), 2 runs (225 to 240 atoms): 790 to 1,034 s each on 16 vCPUs (AMD EPYC, Intel Xeon).", "search for the precursor's reaction in the layer with the learned potential PET-MAD and D3(BJ), 2 runs (225 to 240 atoms): 3,290 to 4,984 s each on 16 vCPUs (AMD EPYC, Intel Xeon).", "r²SCAN+rVV10 relaxation of a molecule in the DFT code, with the learned potential PET-MAD choosing the steps (5 atoms): 25 s on 8 vCPUs (AMD EPYC).", "r²SCAN+rVV10 single point of a molecule in the DFT code, with a search for lower electronic states (5 atoms): 30 s on 8 vCPUs (AMD EPYC).", "r²SCAN+rVV10 relaxation, with the learned potential PET-MAD choosing the steps, 11 runs (220 to 240 atoms): 79 to 2,710 s each on 16 vCPUs (AMD EPYC, Intel Xeon).", "anneals by molecular dynamics, and relaxations with a learned potential, and not DFT, 4 runs (225 to 240 atoms): 151 to 216 s each on one shared H100.", "r²SCAN+rVV10 single point, with a search for lower electronic states, 6 runs (220 to 240 atoms): 762 to 4,755 s each on 16 vCPUs (AMD EPYC, Intel Xeon).", "rev-vdW-DF2 single point, with a search for lower electronic states, 3 runs (220 to 240 atoms): 273 to 943 s each on 16 vCPUs (AMD EPYC, Intel Xeon).", "optB88-vdW single point, with a search for lower electronic states, 3 runs (220 to 240 atoms): 493 to 1,767 s each on 16 vCPUs (AMD EPYC, Intel Xeon).", "rev-vdW-DF2 single point of a molecule in the DFT code, with a search for lower electronic states (5 atoms): 24 s on 8 vCPUs (AMD EPYC).", "optB88-vdW single point of a molecule in the DFT code, with a search for lower electronic states (5 atoms): 24 s on 8 vCPUs (AMD EPYC).", "r²SCAN+rVV10 search for a saddle in the DFT code, with the learned potential PET-MAD choosing the steps, 2 runs (225 atoms): 657 to 1,649 s each on 16 vCPUs (Intel Xeon).", "rev-vdW-DF2 single point, with a search for lower electronic states, 3 runs (225 atoms): 400 to 541 s each on 32 vCPUs (AMD EPYC, Intel Xeon).", "optB88-vdW single point, with a search for lower electronic states, 3 runs (225 atoms): 271 to 600 s each on 32 vCPUs (AMD EPYC, Intel Xeon)."]}